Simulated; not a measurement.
{"formula": "Sc3Ag2Ga3", "space_group": "Cmcm", "property": "optical response and colour of a metal", "method": {"name": "r²SCAN", "program": "dft", "known_error": "In our tests on 21 metals, its reflectance near 633 nm missed the measured one by 4 percentage points in the median, but by 19 to 28 in copper, TiN and AuAl₂, and in an earlier test by 38 in VN."}, "notes": ["The spectrum is that of independent particles, without local fields or spin–orbit coupling. The free electrons' damping isn't calculated, but taken as 0.1 eV. The transitions between bands are smeared by 0.1 eV, and their lifetimes, which would smooth peaks and dips, are left out.", "A reflectance is a flat surface's at normal incidence, and the colour is that of its mirror reflection in daylight. They and ε are means over polarisations. The film is free-standing and has that mean ε, and the sunlight is AM1.5G. The sphere is far smaller than the wavelength, and a value for a range is a mean over photon energy.", "r²SCAN puts the filled d bands of Ag too high, so any transitions from them begin too low, in a true metal by some tenths of an eV.", "The lowest plasmon is taken as the first energy at which ε₁ rises through zero with an ε₂ under 2, or under 5 if that zero is sharp. The strongest peak of energy loss can lie far higher. Over 8 eV ε₁ often grazes zero, so the plasmon can be many eV wide, and another zero could have counted. Its energy hasn't been tested against measurement."], "structure": {"cell": {"a": 4.249, "b": 10.452, "c": 13.659}, "sites": [["Sc", "4c", 0, 0.1637, 0.25], ["Sc", "8f", 0, 0.4234, 0.1115], ["Ag", "8f", 0, 0.2808, 0.595], ["Ga", "4c", 0, 0.8757, 0.25], ["Ga", "8f", 0, 0.0994, 0.0484]], "relaxed_in": "r²SCAN", "starting_structure": "a calculated one from the Alexandria database"}, "values": {"unscreened_plasma_energy_of_free_electrons_eV": 3.1, "least_unscreened_plasma_energy_over_polarisations_eV": 3.02, "polarisation_of_plasmon_and_onset": "none, as they are those of the mean ε", "lowest_plasmon_eV": 13.12, "interband_onset_eV": null, "reflectance_percent": {"450 nm": 44, "550 nm": 48, "633 nm": 51, "650 nm": 53}, "permittivity_at_633_nm": {"ε1": -2.1, "ε2": 14}, "interband_ε2": {"0.5 eV": 85, "0.75 eV": 50, "1 eV": 29, "1.25 eV": 25, "1.5 eV": 21, "2 eV": 14, "3 eV": 10, "5 eV": 9.8}, "plasmonic_quality_−ε1/ε2_at_633_nm": 0.15, "colour_CIELAB": {"L*": 75, "a*": 1, "b*": 4, "C*": 4}, "sunlight_absorbed_by_an_opaque_piece_percent": 44, "daylight_through_a_10_nm_film_percent": 32, "width_of_hyperbolic_range_eV": 0.0, "absorption_of_a_small_sphere_in_water_um2_per_um3": {"400 to 700 nm": 20, "700 to 1350 nm": 6.3}, "mean_interband_ε2_from_800_to_2500_nm": 38}, "ground_state": {"method": "r²SCAN", "program": "dft", "energy_above_hull_meV_per_atom": 39, "magnetic_order": "none"}, "notes_on_the_results": {"notes": ["The free electrons' plasma energy is 3.10 eV (3.2 along a, 3.0 along b and 3.1 along c). The mean ε₁ first rises through zero at 2.87 eV, but with an ε₂ of 10 that is too damped to count as a plasmon. The lowest zero that is sharp, or has little loss, is the plasmon at 13.12 eV.", "The mean ε₂ of the transitions between bands is already over 1 at 0.3 eV, the lowest energy that is looked at, so no onset is given. A clear window, in which it stays under 1 just above the plasmon, is looked for only where the plasmon lies under 5 eV.", "At 633 nm, depending on the polarisation, it reflects 49% along a, 53% along b and 52% along c, a contrast of 3 points by the unrounded values.", "The absorption of a small sphere of it in water has no strong, clear peak between 0.5 and 5 eV, but rises to 52 μm² per μm³ by 5 eV. The sphere's plasmon needs ε₁ near −3.5 and a small ε₂.", "From 2.14 eV to 3.17 eV, ε₁ is negative for one polarisation and positive for another, and that is the widest of several such stretches. But to count as hyperbolic it has to be larger in size than ε₂ in both, and no such range is 0.05 eV wide. Within that stretch it comes nearest at 2.96 eV, where ε is 2.0 + 10i along a, −0.84 + 10i along b and 0.28 + 9.5i along c."]}, "run_times": {"this_property": ["r²SCAN single point with independent-particle optics (16 atoms, 240 k-points, 120-point k-mesh for the optics, 230 bands, k·p interpolation between the k-points): 85 s on 16 vCPUs (Intel Xeon)."]}}